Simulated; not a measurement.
{"formula": "CoAuAl2", "space_group": "P4/mmm", "property": "orbital make-up of the electronic states", "method": {"name": "r²SCAN, with Löwdin's projections of the states", "program": "our DFT code", "known_error": "In our tests on 61 crystals, our DFT code and VASP agreed within 0.05 eV on a centre and 1 point on a share nine times in ten, but another choice of orbitals often changes a share by 10 to 60% of itself, and typically moves a centre by 0.1 eV, or by 0.3 for an early metal's d and 0.7 for a metal's p."}, "notes": ["Our DFT code projects the states on free atoms' orbitals, made orthogonal by Löwdin's method, and our own script averages over energy, so counts and shares are approximate.", "A shell's centre is the mean energy of the middle 80% of its filled states, over all its element's atoms, and its marks are the means around their 10% and 90% points. Its count includes its share of the bonds, so a formally empty shell has one too.", "Energies are from the Fermi level, and states are counted down to −12 eV, or −17 for Al 3p. A shell may have gaps between its marks, so its centre is a mean and needn't be a level. Weight in a distant band can pull a mark far out, and the centre too.", "Densities of states are of both spins, and are converged to about 5%, except beside narrow peaks and in dips. Those at the Fermi level are averaged over about 0.1 eV, so beside a steep edge they take in its tail.", "The rest of the states lies in shells that aren't named, such as most elements' outer s, or in no orbital, as between the atoms. Most metals' empty p shells aren't projected on, so their neighbours' counts and shares take in part of that weight.", "These states are calculated without spin–orbit coupling, which would split Au 5d.", "The remaining notes are on the crystal's structure and ground state.", "r²SCAN puts the magnetic metals Cr, Fe and Co too low in energy beside many of their compounds, so one that has been made can seem unstable, most of all where that element is among its competing phases.", "r²SCAN can give a metal moments that are too large, or that the real one lacks, and can choose the wrong order."], "values": {"filled_shells": {"Co 3d": {"electrons_per_atom": 8.0, "centre_eV": -2.42, "lower_mark_eV": -4.2, "upper_mark_eV": -1.2}, "Au 5d": {"electrons_per_atom": 9.6, "centre_eV": -6.23, "lower_mark_eV": -7.9, "upper_mark_eV": -4.0}, "Al 3p": {"electrons_per_atom": 2.4, "centre_eV": -4.89, "lower_mark_eV": -9.1, "upper_mark_eV": -1.3}}, "states_at_the_fermi_level_per_eV_per_atom": 0.17, "mean_states_per_eV_per_atom_in_ranges_from_the_fermi_level": {"−1.5 to 0 eV": 0.41, "−0.3 to 0 eV": 0.2, "0 to 0.3 eV": 0.2, "0 to 1.5 eV": 0.33}, "shares_at_the_fermi_level_percent": {"Al 3p": 38, "Co 3d": 29, "Au 5d": 8, "the rest": 25}, "states_at_the_fermi_level_per_eV_per_atom_of_its_element": {"Co 3d": 0.2, "Au 5d": 0.056, "Al 3p": 0.13}}, "structure": {"cell": {"a": 3.023, "c": 6.007}, "sites": [["Co", "1a", 0, 0, 0], ["Au", "1b", 0, 0, 0.5], ["Al", "2h", 0.5, 0.5, 0.2192]], "relaxed_in": "r²SCAN", "starting_structure": "a calculated one from the Alexandria database"}, "ground_state": {"method": "r²SCAN", "program": "our DFT code", "energy_above_hull_meV_per_atom": 60, "magnetic_order": "antiferromagnetic"}, "notes_on_the_results": {"notes": ["Within 1.5 eV of the Fermi level the density of states, per eV and atom and averaged over about 0.1 eV, is highest (0.87) at the lower end of that range. Within 1.5 eV of the Fermi level it is lowest (0.17) at +0.05 eV.", "The remaining notes are on the crystal's structure and ground state.", "The crystal's relaxation began in space group Pmma with 8 atoms in the primitive cell, and ended within 0.03 Å of the higher symmetry of space group P4/mmm."]}, "run_times": {"this_property": ["Our DFT code, r²SCAN single point with density of states (16 atoms, 216 k-points, 1,452-point k-mesh for the density of states, spin-polarised): 85 s on 16 vCPUs (Intel Xeon)."]}}